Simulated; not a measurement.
{"formula": "Ni2Rh3Cu", "space_group": "C2/c", "property": "orbital make-up of the electronic states", "method": {"name": "r²SCAN, with Löwdin's projections of the states", "program": "our DFT code", "known_error": "In our tests on 61 crystals, our DFT code and VASP agreed within 0.05 eV on a centre and 1 point on a share nine times in ten, but another choice of orbitals often changes a share by 10 to 60% of itself, and typically moves a centre by 0.1 eV, or by 0.3 for an early metal's d and 0.7 for a metal's p."}, "notes": ["Our DFT code projects the states on free atoms' orbitals, made orthogonal by Löwdin's method, and our own script averages over energy, so counts and shares are approximate.", "A shell's centre is the mean energy of the middle 80% of its filled states, over all its element's atoms, and its marks are the means around their 10% and 90% points. Its count includes its share of the bonds, so a formally empty shell has one too.", "Energies are from the Fermi level, and states are counted down to −12 eV. A shell may have gaps between its marks, so its centre is a mean and needn't be a level. Weight in a distant band can pull a mark far out, and the centre too.", "Densities of states are of both spins, and are converged to about 5%, except beside narrow peaks and in dips. Those at the Fermi level are averaged over about 0.1 eV, so beside a steep edge they take in its tail.", "The rest of the states lies in shells that aren't named, such as most elements' outer s, or in no orbital, as between the atoms. Most metals' empty p shells aren't projected on, so their neighbours' counts and shares take in part of that weight.", "The remaining notes are on the crystal's structure and ground state.", "r²SCAN can give a metal moments that are too large, or that the real one lacks, and can choose the wrong order."], "caution": "The crystal's structure or ground state is in some doubt; see the notes after the results.", "structure": {"cell": {"a": 12.849, "b": 5.187, "c": 4.526, "beta": 89.56}, "sites": [["Ni", "8f", 0.1684, 0.1232, 0.0816], ["Rh", "4e", 0, 0.3739, 0.25], ["Rh", "8f", 0.1684, 0.3709, 0.5878], ["Cu", "4e", 0, 0.8847, 0.25]], "relaxed_in": "r²SCAN", "starting_structure": "a calculated one from the Alexandria database"}, "values": {"filled_shells": {"Ni 3d": {"electrons_per_atom": 8.7, "centre_eV": -2.14, "lower_mark_eV": -4.2, "upper_mark_eV": -0.6}, "Rh 4d": {"electrons_per_atom": 8.3, "centre_eV": -2.99, "lower_mark_eV": -5.3, "upper_mark_eV": -0.6}, "Cu 3d": {"electrons_per_atom": 9.7, "centre_eV": -2.88, "lower_mark_eV": -4.4, "upper_mark_eV": -1.4}}, "states_at_the_fermi_level_per_eV_per_atom": 1.15, "mean_states_per_eV_per_atom_in_ranges_from_the_fermi_level": {"−1.5 to 0 eV": 1.55, "−0.3 to 0 eV": 1.15, "0 to 0.3 eV": 1.11, "0 to 1.5 eV": 0.73}, "shares_at_the_fermi_level_percent": {"Rh 4d": 54, "Ni 3d": 36, "Cu 3d": 4, "the rest": 6}, "states_at_the_fermi_level_per_eV_per_atom_of_its_element": {"Ni 3d": 1.23, "Rh 4d": 1.24, "Cu 3d": 0.3}}, "ground_state": {"method": "r²SCAN", "program": "our DFT code", "energy_above_hull_meV_per_atom": 60, "magnetic_order": "ferromagnetic"}, "notes_on_the_results": {"notes": ["Within 1.5 eV of the Fermi level the density of states, per eV and atom and averaged over about 0.1 eV, is highest (1.94) at the lower end of that range. Within 1.5 eV of the Fermi level it is lowest (0.30) at the upper end of that range.", "The remaining notes are on the crystal's structure and ground state.", "The ground state leaves out spin–orbit coupling, which is strong on Rh, and can change or remove the moments, and with them the order and any gap."]}, "run_times": {"this_property": ["Our DFT code, r²SCAN single point with density of states (12 atoms, 8×8×8 k-mesh, 2,940-point k-mesh for the density of states, spin-polarised): 6.5 min on 16 vCPUs (Intel Xeon)."]}}